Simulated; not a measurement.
{"formula": "Dy2Ni2Sn", "space_group": "P4/mbm", "property": "optical response and colour of a metal", "method": {"name": "r²SCAN", "program": "our DFT code", "known_error": "In our tests on 21 metals, its reflectance near 633 nm missed the measured one by 4 percentage points in the median, but by 19 to 28 in copper, TiN and AuAl₂, and in an earlier test by 38 in VN."}, "notes": ["The spectrum is that of independent particles, without local fields or spin–orbit coupling. The free electrons' damping isn't calculated, but taken as 0.1 eV. The transitions between bands are smeared by 0.1 eV, and their lifetimes, which would smooth peaks and dips, are left out.", "A reflectance is a flat surface's at normal incidence, and the colour is that of its mirror reflection in daylight. They and ε are means over polarisations. The film is free-standing and has that mean ε, and the sunlight is AM1.5G. The sphere is far smaller than the wavelength, and a value for a range is a mean over photon energy.", "The 4f electrons of Dy are held in the core, so every transition from or to them is missing.", "The lowest plasmon is taken as the first energy at which ε₁ rises through zero with an ε₂ under 2, or under 5 if that zero is sharp. The strongest peak of energy loss can lie far higher. Over 8 eV ε₁ often grazes zero, so the plasmon can be many eV wide, and another zero could have counted. Its energy hasn't been tested against measurement.", "The remaining notes are on the crystal's structure and ground state.", "A real form can lie above another if it is made at high pressure or temperature. DFT can also misrank two forms, as r²SCAN puts rutile above anatase, and hcp Co above bcc.", "Dy is calculated as trivalent, with its 4f electrons held in the core, so their moment and levels are left out. Its PAW file is pslibrary's, regenerated with an added f projector that was set by agreement with VASP.", "The ground state's values with spin–orbit coupling are our DFT code's without it, plus the changes that VASP finds in r²SCAN, since our DFT code can't add it with our PAW files that hold 4f electrons in the core."], "structure": {"cell": {"a": 7.302, "c": 3.65}, "sites": [["Dy", "4g", 0.1749, 0.6749, 0], ["Ni", "4h", 0.3804, 0.8804, 0.5], ["Sn", "2b", 0, 0, 0.5]], "relaxed_in": "r²SCAN", "starting_structure": "a calculated one from the Materials Project"}, "values": {"unscreened_plasma_energy_of_free_electrons_eV": 4.07, "least_unscreened_plasma_energy_over_polarisations_eV": 3.33, "polarisation_of_plasmon_and_onset": "along c", "lowest_plasmon_eV": 14.97, "interband_onset_eV": null, "reflectance_percent": {"450 nm": 54, "550 nm": 53, "633 nm": 57, "650 nm": 57}, "permittivity_at_633_nm": {"ε1": -2.8, "ε2": 19}, "interband_ε2": {"0.5 eV": 54, "0.75 eV": 58, "1 eV": 29, "1.25 eV": 26, "1.5 eV": 28, "2 eV": 19, "3 eV": 12, "5 eV": 6.9}, "plasmonic_quality_−ε1/ε2_at_633_nm": 0.14, "colour_CIELAB": {"L*": 78, "a*": 3, "b*": 1, "C*": 3}, "sunlight_absorbed_by_an_opaque_piece_percent": 41, "daylight_through_a_10_nm_film_percent": 25, "width_of_hyperbolic_range_eV": 0.0, "absorption_of_a_small_sphere_in_water_um2_per_um3": {"400 to 700 nm": 16, "700 to 1350 nm": 5.2}, "mean_interband_ε2_from_800_to_2500_nm": 38}, "ground_state": {"method": "r²SCAN", "program": "our DFT code", "energy_above_hull_meV_per_atom": 20, "magnetic_order_without_4f_moments": "none"}, "notes_on_the_results": {"notes": ["The free electrons' plasma energy is 4.07 eV (3.3 across c and 5.3 along c). The plasmon is given for light polarised along c, where the crystal conducts best. That polarisation's ε₁ first rises through zero at 4.44 eV, but with an ε₂ of 8.1 that is too damped to count as a plasmon. The lowest zero that is sharp, or has little loss, is the plasmon at 14.97 eV.", "Up to 8 eV, the mean ε₂ of the transitions between bands has a local peak of 65 at 0.6 eV. For light polarised along c, the ε₂ of the transitions between bands is already over 1 at 0.3 eV, the lowest energy that is looked at, so no onset is given. A clear window, in which it stays under 1 just above the plasmon, is looked for only where the plasmon lies under 5 eV.", "At 633 nm, depending on the polarisation, it reflects 55% across c and 60% along c, a contrast of 4 points by the unrounded values.", "The absorption of a small sphere of it in water has no strong, clear peak between 0.5 and 5 eV, but rises to 78 μm² per μm³ by 5 eV. The sphere's plasmon needs ε₁ near −3.5 and a small ε₂.", "From 1.23 eV to 1.55 eV, ε₁ is negative for one polarisation and positive for another, and that is the widest of several such stretches. But to count as hyperbolic it has to be larger in size than ε₂ in both, and no such range is 0.05 eV wide. Within that stretch it comes nearest at 1.36 eV, where ε is 3.5 + 26i across c and −7.3 + 31i along c.", "The remaining notes are on the crystal's structure and ground state.", "The crystal lies 20 meV per atom above another structure of this formula, one built by analogy with a form of Dy₂Ni₂In, in space group Cmmm."]}, "run_times": {"this_property": ["Our DFT code, r²SCAN single point with independent-particle optics (10 atoms, 300 k-points, 97 empty bands): 21 min on 4 vCPUs (AMD EPYC 9R45)."]}}